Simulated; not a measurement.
{"formula": "Sc4RhIr2", "space_group": "R-3m", "property": "relaxed structure and formation energy", "method": {"name": "r²SCAN", "program": "our DFT code", "known_error": "On alloys and other crystals with few anions or none in our tests, it missed measured formation enthalpies by 0.05 eV per atom and volumes by 1.5% on average. Its competing phases and elements may have used one too. Put on one zero, their energies agreed within 0.13 meV per atom in nine of ten, but about one magnetic run in fifty ended in another state."}, "notes": ["A learned potential took the relaxation's first steps, and DFT finished it. No distortion of lower symmetry was looked for, except any that an order of spins or orbitals brings, so the crystal may be unstable against one.", "The values with spin–orbit coupling rest on a further run, with no atom moved. All the others leave it out. In our tests on six compounds, our DFT code and VASP differed by 0.01 eV per atom on average in the coupling's effect on the formation energy.", "The hull is built from a list of measured and predicted phases of these elements, in the same method. Most of those were relaxed by a learned potential and then loosely by DFT, which in a few left the potential's cell as it was.", "In our tests the cohesive energies of 22 transition metals missed by 0.4 eV per atom on average, and a compound carries its elements' errors in proportion.", "The states at the Fermi level are averaged over about 0.1 eV.", "A label such as Sc1 counts that element's sites, in the structure's order.", "The formation energy is relative to hcp Sc (ferromagnetic in r²SCAN, unlike the real metal; the moments lower it by about 40 meV per atom), fcc Rh and fcc Ir.", "Our list of phases has no other structure of this formula, so none was compared."], "structure": {"cell": {"a": 4.514, "c": 22.103}, "sites": [["Sc", "6c", 0, 0, 0.1269], ["Sc", "6c", 0, 0, 0.3778], ["Rh", "3a", 0, 0, 0], ["Ir", "6c", 0, 0, 0.2511]], "relaxed_in": "r²SCAN", "before_relaxation": {"source": "a calculated one from the Alexandria database", "space_group": "R-3m", "cell": {"a": 4.532, "c": 22.257}, "sites": [["Sc", "6c", 0, 0, 0.127], ["Sc", "6c", 0, 0, 0.378], ["Rh", "3a", 0, 0, 0], ["Ir", "6c", 0, 0, 0.2509]]}}, "values": {"formation_energy_eV_per_atom": -0.996, "energy_above_hull_meV_per_atom": 6, "cohesive_energy_eV_per_atom": 6.11, "band_gap_eV": 0.0, "states_at_fermi_level_per_eV_per_atom": 0.58, "unenhanced_sommerfeld_coefficient_mJ_per_K2_per_mol_of_atoms": 1.37, "density_g_per_cm3": 8.52, "volume_Å3_per_atom": 18.57, "magnetic_order": "none", "formation_energy_with_spin_orbit_eV_per_atom": -0.984, "band_gap_with_spin_orbit_eV": 0.0, "states_at_fermi_level_with_spin_orbit_per_eV_per_atom": 0.56, "dimensions_of_bonding": 3, "is_polar": false, "nearest_neighbours_Å": {"Sc–Ir": 2.74, "Sc–Rh": 2.79}, "neighbours": {"Sc1": "4 Ir (1 at 2.75 and 3 at 2.79 Å), 1 Rh at 2.80 Å and 6 Sc (3 at 3.14 and 3 at 3.18 Å)", "Sc2": "4 Ir (3 at 2.74 and 1 at 2.80 Å), 3 Rh at 2.79 Å and 6 Sc (3 at 3.18 and 3 at 3.26 Å)", "Rh": "8 Sc (6 at 2.79 and 2 at 2.80 Å) and 6 Ir at 3.18 Å", "Ir": "8 Sc at 2.74 to 2.80 Å and 3 Rh at 3.18 Å"}, "lowest_mixture_of_other_formulas": [{"formula": "Sc2RhIr", "space_group": "Fm-3m", "share_of_atoms": 0.571, "formation_energy_eV_per_atom": -1.112, "structure_is_from": "the Materials Project"}, {"formula": "Sc11Ir4", "space_group": "Fm-3m", "share_of_atoms": 0.306, "formation_energy_eV_per_atom": -0.746, "structure_is_from": "the Materials Project"}, {"formula": "ScIr", "space_group": "Pm-3m", "share_of_atoms": 0.122, "formation_energy_eV_per_atom": -1.122, "structure_is_from": "the Materials Project"}], "energy_above_that_mixture_meV_per_atom": 6}, "notes_on_the_results": {"notes": ["The relaxed crystal is itself among the listed phases, one from Alexandria.", "No lower state came from starting with parallel spins."]}, "run_times": {"relaxation_and_ground_state": ["The learned potential PET-MAD, first guess at the structure, which DFT may not use (7 atoms): 11 s on 4 vCPUs (AMD EPYC).", "Our DFT code, r²SCAN single point, 5 runs (7 atoms): from 9 s (64 k-points, spin-polarised) to 17 s (864 k-points) on 4 vCPUs (AMD EPYC), summing to 59 s.", "Our DFT code, r²SCAN relaxation (7 atoms, 256 k-points, 5 steps): 13 s on 4 vCPUs (AMD EPYC).", "Our DFT code, r²SCAN single point with band energies (7 atoms, 392 k-points, bands at 180 k-points): 18 s on 4 vCPUs (AMD EPYC).", "Our DFT code, r²SCAN single point with density of states (7 atoms, 196 k-points, 1,568-point k-mesh for the density of states): 13 s on 4 vCPUs (AMD EPYC).", "Our DFT code, r²SCAN+SOC single point with density of states (7 atoms, 196 k-points, 1,568-point k-mesh for the density of states): 19 s on 16 vCPUs (AMD EPYC).", "Together these used 13 vCPU-minutes."]}}